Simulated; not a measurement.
{"formula": "La6PtAu2N", "space_group": "P2_1/c", "property": "Bader charges", "method": {"name": "r²SCAN, with Bader's analysis of the density", "program": "our DFT code", "known_error": "In our tests on over 100 crystals, our DFT code's and VASP's mean charges of an element differed by 0.01 e in the median, and by about 0.3 e at most, in perchlorates, where our DFT code's match a calculation with all the electrons."}, "notes": ["A Bader charge is not an oxidation state: in a salt it's usually smaller, and in an alloy it also counts how the atoms share the space.", "Our own script averages the atoms' charges, and gives any maximum of the density on a bond between two like atoms of a non-metal or metalloid to those atoms.", "Electrons between the atoms, as in an electride, count as an atom's unless the density has a maximum there.", "The values leave out spin–orbit coupling."], "caution": "The crystal's structure or ground state is in some doubt; see the notes after the results.", "values": {"mean_charges_e": {"La": 1.26, "Pt": -1.79, "Au": -1.95, "N": -1.85}, "mean_basin_volumes_Å3": {"La": 26.6, "Pt": 33.0, "Au": 37.9, "N": 16.0}}, "structure": {"cell": {"a": 6.975, "b": 7.657, "c": 12.547, "beta": 121.91}, "sites": [["La", "4e", 0.1366, 0.0327, 0.2682], ["La", "4e", 0.2588, 0.6726, 0.0633], ["La", "4e", 0.3922, 0.2103, 0.0592], ["Pt", "2a", 0, 0, 0], ["Au", "4e", 0.3166, 0.0956, 0.7652], ["N", "2d", 0.5, 0, 0.5]], "relaxed_in": "r²SCAN", "starting_structure": "a calculated one from the Alexandria database"}, "ground_state": {"method": "r²SCAN", "program": "our DFT code", "energy_above_hull_meV_per_atom": 54, "magnetic_order": "ferromagnetic", "kind_of_order_is_decided_in_this_method": false}, "notes_on_the_results": {"notes": ["The remaining notes are on the crystal's structure and ground state.", "The magnetic order is undecided, since a rougher run with opposed spins, which are slight within the atomic spheres, ended near or below parallel spins and wasn't followed up. DFT often gives a metal weak moments that the real one lacks, so this one's may not be real."]}, "run_times": {"this_property": ["Our DFT code, r²SCAN single point with Bader charges (20 atoms, 168 k-points, spin-polarised): 5.6 min on 16 vCPUs (Intel Xeon)."]}}